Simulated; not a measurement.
{"formula": "La4Ni3O10", "space_group": "Cmce", "property": "vacancy", "of": {"defect": "La vacancy", "site": ["La", "8f", 0, 0.1989, 0.4891], "charge": 0}, "method": {"name": "r²SCAN+U (U = 2.4 eV on Ni) supercell, relaxed in a fixed cell", "program": "dft", "known_error": ""}, "notes": ["It is in a ferromagnetic supercell of 136 atoms that repeats every 11.0 Å.", "No start put an electron or a hole on a chosen atom, so a lower state in which one is trapped may have been missed.", "In the compound the chemical potential of La is at most its element's, and wherever it is lower, the vacancy costs less by as much.", "An element's sites are numbered in the order in which the structure lists them.", "The remaining notes are on the crystal's structure and ground state.", "r²SCAN+U can choose the wrong magnetic order, or give one to a crystal that really has none."], "caution": "The crystal's structure or ground state is in some doubt; see the notes after the results.", "values": {"formation_energy_with_its_atom_put_in_its_element_eV": 9.81, "the_same_with_no_atom_moved_eV": 12.43, "element_as": "double hcp La (space group P6_3/mmc)", "change_of_net_moment_muB": -3.0}, "structure": {"cell": {"a": 5.423, "b": 27.914, "c": 5.519}, "sites": [["La", "8f", 0, 0.0678, 0.4983], ["La", "8f", 0, 0.1989, 0.4891], ["Ni", "4a", 0, 0, 0], ["Ni", "8f", 0, 0.1388, 0.9979], ["O", "8e", 0.25, 0.0101, 0.25], ["O", "8e", 0.25, 0.1323, 0.25], ["O", "8e", 0.25, 0.3533, 0.25], ["O", "8f", 0, 0.0675, 0.9359], ["O", "8f", 0, 0.2165, 0.0443]], "relaxed_in": "r²SCAN+U (U = 2.4 eV on Ni)", "starting_structure": "a measured one from the Crystallography Open Database"}, "ground_state": {"method": "r²SCAN+U", "program": "dft", "energy_above_hull_meV_per_atom": 0, "magnetic_order": "ferromagnetic", "kind_of_order_is_decided_in_this_method": false}, "notes_on_the_results": {"notes": ["Of the sites that DFT relaxed, the cheapest is La2.", "Relaxing moves the nearest atoms: 8 O by 0.09 to 0.35 Å outwards. The distances that shorten by 0.4 Å or more, to under 3.6 Å, are 1 La–O from 3.10 to 2.67 Å and 8 O–O from 3.91 to 3.45 Å.", "The vacancy is set against the supercell relaxed without it, which lies 0.07 eV under the undistorted crystal. A learned potential (PET-OMat) finds the crystal itself ready to distort, as DFT does, so DFT started from the undistorted crystal. Other minima weren't looked for, and one may be lower. Also relaxed: La1, 1.19 eV higher (its largest move is O's 0.36 Å). That comparison is only on the relaxation's coarser k-points.", "The remaining notes are on the crystal's structure and ground state.", "The magnetic order is undecided, since the lowest states are too close to rank with confidence.", "The crystal comes out as a metal with its U, which suits insulators: a U favours moments, and an order of charges or orbitals that would open a gap can be missed."]}, "run_times": {"this_property": ["Choice of a supercell: 2 s on 16 vCPUs (AMD EPYC).", "The learned potential PET-OMat, relaxations of a supercell with a vacancy (135 atoms, 2 defect positions): 83 s on 16 vCPUs (AMD EPYC).", "r²SCAN+U relaxation in a fixed cell, 3 runs (12 k-points, spin-polarised): from 8.9 min (136 atoms, 5 steps) to 13 min (135 atoms, 9 steps) on 16 vCPUs (AMD EPYC), summing to 33 min.", "r²SCAN+U single point, 3 runs (spin-polarised): from 32 s (34 atoms, 48 k-points) to 7.5 min (34 atoms, 400 k-points) on 16 vCPUs (AMD EPYC), summing to 13 min.", "r²SCAN+U single point, 2 runs (100 k-points, spin-polarised): 18 min (136 atoms) and 34 min (135 atoms) on 32 vCPUs.", "Together these used 41 vCPU-hours.", "Its runs, timed or not, include those on the perfect crystal, but not any shared ones behind its element's energy."]}}